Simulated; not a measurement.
{"material": "amorphous SiO₂/largely crystalline HfO₂ with an oxide layer of 50% Mo and 50% Ta", "family": "dipole layers between amorphous silica and largely crystalline hafnia", "design": {"dopant": "Mo", "codopant": "Ta", "share": 50}, "added_cations_1e14_per_cm2": {"Mo": 3.63, "Ta": 3.63}, "method": "Learned potentials made this structure. NEP89 quenched the two films, and PET-MAD relaxed them, and then, with every mass set to 25 u, melted the middle of the stack at 5000 K, held it at 3200 K for 4.5 ps, cooled it to 1400 K in 9 ps and then to 100 K, and relaxed it. r²SCAN at 500 eV (PAW, Γ point, dipole correction) then relaxed it for up to 12 steps, towards 0.12 eV/Å. Atoms tagged 0 stayed where the potentials put them, and those tagged 2 moved as one body. The undoped stacks' and crystalline oxides' values were calculated beforehand in the DFT code, with the same PAW files. A threshold shift is the vacuum step of a blank, which is the same stack with a layer of HfO₂, less this stack's.", "check_against_measurements": "This method missed its check: for six elements, differences between mean shifts were 0.32 V off, where 0.25 was allowed and predicting no change gives 0.44. That supports a large change's direction, and not its size. The other quantities are unchecked. No measured shift was compared for Mo.", "limits": "There is no silicon channel, gate metal or fixed charge, and the layer was put at the interface by hand. The potentials have no explicit long-range electrostatics. PET-MAD's energies favour large dipoles more than r²SCAN's do, so it probably exaggerates differences between layers. The slab's free faces can set its gap. The melt's height is fixed by an assumed volume for each oxide, which the added thickness mostly repeats.", "note": "This is one small glass. Its step scatters from glass to glass by 0.6 to 1.2 V, depending on the layer, so only the mean of many is a prediction. A state's shares are as the DFT code divides it among the atoms, and another division would give other shares.", "zero_of_the_shifts": "The blank only adds HfO₂ to HfO₂, which should shift nothing, yet its vacuum step lies 0.26 ± 0.05 V from that of the stack with no layer, for an unknown cause. So the zero of these shifts is unsure by about that much, and those from the blank were mostly more negative than the measured ones.", "threshold_shift_of_all_cells_V": {"mean": -0.344, "standard_error": 0.074, "cells": 125, "mean_from_the_stack_with_no_layer": -0.078}, "r2SCAN": {"vacuum_step_hafnia_less_silica_eV": -1.024, "slab_gap_eV": 2.988, "highest_filled_state_shares": {"Si": 0.0, "O": 0.95, "Hf": 0.04, "Mo": 0.0, "Ta": 0.0}, "lowest_empty_state_shares": {"Si": 0.0, "O": 0.39, "Hf": 0.04, "Mo": 0.54, "Ta": 0.03}, "threshold_shift_V": -0.216, "largest_force_left_eV_per_angstrom": 0.1, "dopants": {"Mo": {"effective_coordination_number": 3.78, "oxygen_bond_angstrom": 1.772, "share_of_its_oxygens_on_Si": 0.06, "share_of_its_oxygens_on_Hf": 0.38}, "Ta": {"effective_coordination_number": 4.55, "oxygen_bond_angstrom": 1.92, "share_of_its_oxygens_on_Si": 0.06, "share_of_its_oxygens_on_Hf": 0.5}}, "Si_O_Si_bridges": 47, "oxygens_on_one_Si": 2, "O_O_bonds": 0}, "structure_from_the_learned_potentials": {"cell_angstrom": [10.5, 10.5, 30.0], "elements": "Si Si O O O O Si Si O Si Si Si O O Si O O O O O Si Si Si O Si Si O O Si Si O Si O O O O O Si Si O O O O O O O O O O O Si O Si O O O Si O O O Si O O O O O O O O Si Si O O O O O Hf Hf Hf O O O Hf O O O O O Hf O Hf O Hf O O O O Hf O O Hf O Hf Hf Hf O O Hf Hf O Hf O O O O O Hf O O O O O Hf Hf Hf O Hf O Hf O O O O O O Hf O O O O O Hf O Hf O Mo O Mo O O O O O O Ta O O O O O O O Mo O O Mo O O Ta O O O Ta Ta", "tags": "111011101000100000101010100111110001000011100110010010100101111001100101112111111212122221212121122212221112112222121112212121122211112222221121111111111111111111111111111111", "positions_angstrom": [[1.439, 1.634, 11.076], [8.002, 1.124, 8.975], [1.868, 5.67, 9.387], [2.651, 1.291, 7.038], [0.242, 0.745, 15.664], [5.787, 8.833, 11.912], [4.254, 8.297, 12.0], [8.625, 1.405, 5.929], [7.428, 6.908, 12.354], [2.862, 2.906, 6.969], [1.826, 6.92, 8.321], [10.411, 3.842, 5.879], [6.163, 8.366, 15.252], [6.499, 3.457, 7.202], [7.624, 4.631, 7.246], [4.256, 3.054, 6.047], [7.015, 5.874, 6.422], [8.949, 10.359, 5.506], [3.967, 6.776, 11.549], [7.37, 8.236, 5.38], [9.159, 0.548, 11.691], [3.783, 0.12, 7.076], [2.463, 4.182, 9.738], [3.461, 9.398, 6.044], [7.329, 8.387, 11.629], [7.291, 8.768, 8.587], [8.755, 1.414, 7.572], [9.175, 7.914, 15.939], [9.096, 3.41, 12.428], [7.683, 3.916, 10.025], [8.575, 1.846, 12.507], [3.941, 5.257, 12.118], [2.096, 7.242, 5.175], [6.136, 8.044, 7.696], [7.091, 1.838, 5.442], [2.635, 4.858, 13.029], [9.135, 4.276, 6.792], [0.604, 6.722, 5.663], [6.324, 7.329, 6.233], [3.176, 3.6, 8.427], [2.301, 2.246, 12.334], [0.268, 0.786, 11.878], [7.22, 2.427, 9.552], [7.843, 4.937, 8.81], [9.776, 2.42, 5.297], [7.521, 8.098, 10.035], [1.695, 8.37, 9.128], [1.421, 3.504, 6.462], [3.222, 7.095, 7.498], [9.078, 3.778, 10.838], [3.409, 7.758, 6.02], [8.639, 8.682, 7.627], [6.88, 5.352, 12.42], [4.869, 7.239, 5.511], [3.35, 9.212, 11.06], [10.0, 7.893, 5.398], [8.78, 8.806, 5.979], [1.956, 0.535, 10.008], [7.026, 10.352, 8.834], [6.62, 4.665, 10.972], [1.728, 3.516, 13.202], [5.339, 5.197, 13.007], [1.341, 3.061, 10.208], [5.224, 0.85, 6.851], [3.758, 9.966, 8.537], [0.126, 3.623, 12.927], [3.688, 4.332, 10.807], [0.204, 5.249, 5.042], [0.657, 6.54, 7.28], [2.65, 9.608, 9.665], [5.748, 2.313, 6.33], [9.082, 0.699, 10.082], [5.016, 4.012, 16.423], [6.162, 2.606, 21.241], [7.867, 2.516, 24.953], [9.939, 5.974, 17.492], [7.226, 6.037, 19.442], [4.721, 4.169, 20.85], [4.552, 7.567, 20.848], [0.446, 5.257, 15.05], [3.398, 4.145, 19.131], [2.617, 6.021, 24.946], [10.262, 7.893, 20.844], [10.308, 2.519, 24.895], [0.812, 4.191, 19.445], [7.869, 6.015, 24.948], [2.61, 9.52, 24.95], [10.262, 7.772, 22.939], [9.013, 7.768, 24.525], [3.444, 5.846, 21.148], [6.426, 9.516, 23.425], [0.966, 2.346, 21.298], [9.014, 0.765, 24.527], [0.859, 6.043, 21.279], [7.54, 4.263, 23.136], [0.485, 1.335, 19.001], [8.897, 9.368, 20.765], [3.76, 0.768, 24.525], [5.012, 0.766, 22.941], [7.542, 0.764, 23.139], [2.107, 2.477, 19.626], [5.013, 7.766, 22.938], [3.76, 7.769, 24.522], [3.763, 4.268, 24.527], [10.068, 0.735, 20.778], [6.254, 9.862, 21.358], [8.911, 2.512, 21.002], [1.177, 6.021, 23.419], [7.205, 9.59, 19.628], [6.127, 5.783, 21.227], [6.427, 6.015, 23.424], [7.541, 7.768, 23.137], [5.012, 4.267, 22.942], [10.264, 0.768, 22.94], [0.852, 9.6, 21.29], [10.309, 6.02, 24.892], [2.081, 5.834, 19.557], [6.247, 7.81, 19.872], [8.408, 4.308, 19.367], [2.29, 7.772, 23.131], [2.292, 0.771, 23.134], [6.185, 6.319, 17.623], [6.426, 2.514, 23.425], [7.406, 2.556, 19.593], [1.174, 9.521, 23.42], [6.061, 9.442, 17.771], [4.59, 0.63, 20.919], [10.305, 9.521, 24.895], [1.177, 2.52, 23.422], [2.615, 2.52, 24.951], [10.476, 3.059, 16.888], [1.414, 7.87, 16.297], [8.892, 6.329, 20.671], [3.789, 8.354, 13.568], [5.051, 9.516, 24.893], [9.014, 4.265, 24.523], [5.057, 2.516, 24.899], [5.059, 6.02, 24.898], [7.862, 9.517, 24.958], [2.291, 4.27, 23.136], [3.731, 9.327, 20.814], [9.853, 4.402, 20.817], [10.263, 4.266, 22.937], [9.6, 1.189, 17.395], [5.89, 0.851, 19.298], [1.912, 1.314, 15.409], [1.955, 3.05, 14.756], [0.495, 4.787, 16.664], [7.68, 4.633, 15.953], [8.211, 10.396, 16.442], [7.84, 2.391, 17.47], [2.132, 5.241, 17.339], [8.053, 4.46, 13.124], [8.233, 8.102, 18.338], [4.609, 0.362, 17.701], [2.783, 1.403, 16.93], [8.514, 0.766, 19.224], [10.401, 9.664, 17.7], [3.802, 6.804, 18.891], [4.056, 6.515, 16.02], [3.561, 2.467, 21.108], [0.779, 7.459, 19.065], [6.742, 3.221, 16.109], [3.398, 0.891, 19.165], [5.892, 4.311, 19.115], [0.021, 7.974, 17.247], [5.429, 1.515, 16.667], [3.783, 9.459, 16.582], [4.319, 8.186, 15.356], [8.38, 9.615, 12.072], [2.706, 0.26, 14.368], [6.893, 2.443, 14.628], [4.566, 5.414, 17.606], [7.54, 8.731, 16.618]]}, "structure_after_r2SCAN": {"cell_angstrom": [10.5, 10.5, 30.0], "elements": "Si Si O O O O Si Si O Si Si Si O O Si O O O O O Si Si Si O Si Si O O Si Si O Si O O O O O Si Si O O O O O O O O O O O Si O Si O O O Si O O O Si O O O O O O O O Si Si O O O O O Hf Hf Hf O O O Hf O O O O O Hf O Hf O Hf O O O O Hf O O Hf O Hf Hf Hf O O Hf Hf O Hf O O O O O Hf O O O O O Hf Hf Hf O Hf O Hf O O O O O O Hf O O O O O Hf O Hf O Mo O Mo O O O O O O Ta O O O O O O O Mo O O Mo O O Ta O O O Ta Ta", "tags": "111011101000100000101010100111110001000011100110010010100101111001100101112111111212122221212121122212221112112222121112212121122211112222221121111111111111111111111111111111", "positions_angstrom": [[1.446, 1.595, 11.101], [8.002, 1.124, 8.977], [1.861, 5.657, 9.37], [2.651, 1.291, 7.038], [-0.228, 1.044, 16.123], [5.785, 8.762, 11.955], [4.228, 8.33, 12.161], [8.625, 1.405, 5.929], [7.438, 6.855, 12.351], [2.862, 2.906, 6.969], [1.826, 6.92, 8.321], [10.411, 3.842, 5.879], [5.963, 8.589, 15.741], [6.499, 3.457, 7.202], [7.624, 4.631, 7.246], [4.256, 3.054, 6.047], [7.015, 5.874, 6.422], [8.949, 10.359, 5.506], [3.818, 6.793, 11.874], [7.37, 8.236, 5.38], [9.139, 0.516, 11.696], [3.783, 0.12, 7.076], [2.465, 4.182, 9.754], [3.461, 9.398, 6.044], [7.318, 8.337, 11.634], [7.291, 8.768, 8.587], [8.755, 1.414, 7.572], [8.886, 8.241, 16.507], [9.083, 3.372, 12.462], [7.693, 3.915, 10.032], [8.552, 1.806, 12.535], [3.891, 5.221, 12.247], [2.096, 7.242, 5.175], [6.136, 8.044, 7.696], [7.091, 1.838, 5.442], [2.65, 4.692, 13.184], [9.135, 4.276, 6.792], [0.604, 6.722, 5.663], [6.324, 7.329, 6.233], [3.176, 3.6, 8.427], [2.293, 2.146, 12.395], [0.245, 0.764, 11.878], [7.228, 2.433, 9.543], [7.843, 4.937, 8.81], [9.776, 2.42, 5.297], [7.499, 8.084, 10.032], [1.712, 8.356, 9.146], [1.421, 3.504, 6.462], [3.222, 7.095, 7.498], [9.074, 3.762, 10.874], [3.409, 7.758, 6.02], [8.639, 8.682, 7.627], [6.871, 5.304, 12.446], [4.869, 7.239, 5.511], [3.39, 9.173, 11.082], [10.0, 7.893, 5.398], [8.78, 8.806, 5.979], [1.973, 0.496, 10.047], [7.026, 10.352, 8.834], [6.626, 4.643, 10.985], [1.701, 3.375, 13.301], [5.342, 5.126, 13.033], [1.374, 3.035, 10.248], [5.224, 0.85, 6.851], [3.758, 9.966, 8.537], [0.111, 3.577, 12.983], [3.644, 4.4, 10.861], [0.204, 5.249, 5.042], [0.657, 6.54, 7.28], [2.683, 9.58, 9.693], [5.748, 2.313, 6.33], [9.073, 0.7, 10.09], [4.785, 4.396, 16.948], [5.788, 2.958, 21.746], [7.475, 2.859, 25.502], [9.708, 6.247, 17.908], [6.889, 6.416, 20.003], [4.358, 4.523, 21.392], [4.199, 7.926, 21.402], [0.355, 5.293, 15.521], [3.01, 4.442, 19.755], [2.225, 6.364, 25.495], [9.906, 8.217, 21.387], [9.916, 2.862, 25.445], [0.444, 4.532, 19.968], [7.477, 6.358, 25.497], [2.218, 9.863, 25.499], [9.87, 8.115, 23.488], [8.621, 8.111, 25.074], [3.081, 6.213, 21.699], [6.034, 9.859, 23.974], [0.568, 2.714, 21.853], [8.622, 1.108, 25.077], [0.502, 6.37, 21.819], [7.148, 4.606, 23.685], [0.144, 1.629, 19.576], [8.542, 9.695, 21.299], [3.368, 1.11, 25.075], [4.621, 1.109, 23.49], [7.15, 1.107, 23.688], [1.749, 2.812, 20.208], [4.621, 8.108, 23.488], [3.369, 8.112, 25.072], [3.371, 4.611, 25.076], [9.696, 1.058, 21.334], [5.894, 10.218, 21.9], [8.533, 2.845, 21.538], [0.785, 6.364, 23.968], [6.846, 9.936, 20.179], [5.756, 6.138, 21.793], [6.035, 6.358, 23.973], [7.149, 8.11, 23.686], [4.621, 4.61, 23.492], [9.872, 1.11, 23.489], [0.48, 9.927, 21.838], [9.918, 6.363, 25.442], [1.756, 6.143, 20.104], [5.888, 8.158, 20.436], [8.034, 4.656, 19.922], [1.899, 8.114, 23.68], [1.9, 1.114, 23.683], [5.92, 6.751, 18.094], [6.034, 2.856, 23.975], [7.064, 2.888, 20.118], [0.782, 9.864, 23.969], [5.727, 9.745, 18.325], [4.242, 0.996, 21.429], [9.913, 9.864, 25.444], [0.785, 2.862, 23.971], [2.224, 2.863, 25.5], [10.299, 3.307, 17.465], [1.132, 8.19, 16.831], [8.533, 6.658, 21.247], [3.86, 8.609, 13.726], [4.66, 9.859, 25.442], [8.622, 4.608, 25.072], [4.666, 2.859, 25.448], [4.667, 6.363, 25.448], [7.47, 9.86, 25.507], [1.9, 4.612, 23.685], [3.386, 9.693, 21.308], [9.498, 4.727, 21.36], [9.871, 4.608, 23.486], [9.296, 1.475, 17.954], [5.554, 1.182, 19.814], [1.495, 1.288, 15.752], [1.787, 2.873, 14.85], [0.302, 5.031, 17.182], [7.408, 4.935, 16.325], [7.872, 10.639, 17.088], [7.554, 2.746, 17.973], [1.923, 5.539, 17.86], [8.024, 4.396, 13.172], [7.908, 8.345, 18.948], [4.276, 0.665, 18.161], [2.436, 1.407, 17.227], [8.166, 1.104, 19.774], [10.091, 9.966, 18.246], [3.5, 7.114, 19.416], [3.808, 6.888, 16.439], [3.189, 2.786, 21.69], [0.44, 7.753, 19.605], [6.468, 3.541, 16.577], [3.076, 1.299, 19.612], [5.503, 4.766, 19.63], [-0.256, 8.269, 17.782], [5.111, 1.875, 17.224], [3.707, 9.769, 16.862], [4.125, 8.495, 15.615], [8.37, 9.577, 12.057], [2.041, -0.038, 14.849], [6.566, 2.724, 15.108], [4.301, 5.848, 18.07], [7.214, 8.958, 17.221]]}, "run_times": ["melt and quench of 2 cells with the learned potential PET-MAD, 64 runs (174 atoms): 3,138 to 5,772 s each on 4 vCPUs (AMD EPYC, Intel Xeon).", "r²SCAN relaxation, 128 runs (174 atoms): 139 to 947 s each on 16 vCPUs (AMD EPYC, Intel Xeon).", "HSE06 single point, 4 runs (174 atoms): 534 to 1,585 s each on 16 vCPUs (AMD EPYC, Intel Xeon)."]}